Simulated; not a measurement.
{"formula": "C8H12FN7O3", "space_group": "P-1", "property": "electric field gradients and quadrupole couplings", "method": {"name": "r²SCAN+rVV10", "program": "dft", "known_error": "In our tests on 74 crystals, 83 quadrupole couplings of various elements lay typically 10% from the measured ones, and within 25% four times in five, though small ones can be far off."}, "notes": ["The gradients are for atoms at rest. Vzz is the tensor's principal value of largest size. A coupling is the size of eQVzz/h, for the isotope's tabulated quadrupole moment Q (Stone, IAEA, INDC(NDS)-0833, 2021). A site's number counts its element's sites in the structure's order.", "Our tests had no ²H, and no ¹⁴N in a molecule. Where water or a CH₃, NH₃ or NH₄ group turns, a measured coupling is an average, and can be far smaller.", "The remaining notes are on the crystal's structure and ground state.", "In a crystal of molecules, the gap in r²SCAN+rVV10 was typically 35 to 45% narrower than by G₀W₀ in our tests."], "caution": "Some of these results are doubtful; see the notes after them.", "structure": {"cell": {"a": 8.216, "b": 9.204, "c": 9.194, "alpha": 62.15, "beta": 63.11, "gamma": 66.77}, "sites": [["C", "2i", -0.008, 0.1415, 0.1446], ["C", "2i", 0.0283, 0.8686, 0.3368], ["C", "2i", 0.11, 0.1778, 0.1886], ["C", "2i", 0.1982, 0.0479, 0.3062], ["C", "2i", 0.2857, 0.4682, 0.6917], ["C", "2i", 0.445, 0.5089, 0.2295], ["C", "2i", 0.4626, 0.6336, 0.658], ["C", "2i", 0.4853, 0.6605, 0.1649], ["H", "2i", 0.0267, 0.6474, 0.0717], ["H", "2i", 0.0502, 0.6247, 0.5085], ["H", "2i", 0.0889, 0.3112, 0.6209], ["H", "2i", 0.138, 0.3017, 0.1312], ["H", "2i", 0.1519, 0.7856, 0.0147], ["H", "2i", 0.2137, 0.7953, 0.4682], ["H", "2i", 0.2331, 0.0222, 0.8332], ["H", "2i", 0.3512, 0.2134, 0.8365], ["H", "2i", 0.4019, 0.1991, 0.3816], ["H", "2i", 0.419, 0.775, 0.0799], ["H", "2i", 0.4307, 0.8818, 0.5118], ["H", "2i", 0.4512, 0.9771, 0.7921], ["O", "2i", 0.1547, 0.4521, 0.6696], ["O", "2i", 0.3167, 0.0564, 0.3529], ["O", "2i", 0.3306, 0.0102, 0.8759], ["N", "2i", 0.007, 0.284, 0.5853], ["N", "2i", 0.0517, 0.0107, 0.7798], ["N", "2i", 0.0907, 0.7408, 0.9754], ["N", "2i", 0.1521, 0.8937, 0.3778], ["N", "2i", 0.3324, 0.6173, 0.6206], ["N", "2i", 0.3819, 0.3287, 0.7935], ["N", "2i", 0.504, 0.7824, 0.5889], ["F", "2i", 0.3175, 0.4876, 0.1917]], "relaxed_in": "r²SCAN+rVV10", "starting_structure": "a measured one from the Crystallography Open Database"}, "values": {"sites": {"C1": {"Vzz_1e21_V_per_m2": 3.16, "asymmetry": 0.68}, "C2": {"Vzz_1e21_V_per_m2": 2.35, "asymmetry": 0.68}, "C3": {"Vzz_1e21_V_per_m2": -0.56, "asymmetry": 0.26}, "C4": {"Vzz_1e21_V_per_m2": -3.01, "asymmetry": 0.79}, "C5": {"Vzz_1e21_V_per_m2": 2.29, "asymmetry": 0.74}, "C6": {"Vzz_1e21_V_per_m2": 4.66, "asymmetry": 0.28}, "C7": {"Vzz_1e21_V_per_m2": 2.96, "asymmetry": 0.3}, "C8": {"Vzz_1e21_V_per_m2": -2.92, "asymmetry": 0.63}, "H1": {"Vzz_1e21_V_per_m2": 3.53, "asymmetry": 0.18, "isotope": "2H", "quadrupole_coupling_size_MHz": 0.244, "highest_NQR_line_MHz": 0.194}, "H2": {"Vzz_1e21_V_per_m2": 2.91, "asymmetry": 0.23, "isotope": "2H", "quadrupole_coupling_size_MHz": 0.201, "highest_NQR_line_MHz": 0.162}, "H3": {"Vzz_1e21_V_per_m2": 3.24, "asymmetry": 0.18, "isotope": "2H", "quadrupole_coupling_size_MHz": 0.224, "highest_NQR_line_MHz": 0.178}, "H4": {"Vzz_1e21_V_per_m2": 2.99, "asymmetry": 0.12, "isotope": "2H", "quadrupole_coupling_size_MHz": 0.207, "highest_NQR_line_MHz": 0.161}, "H5": {"Vzz_1e21_V_per_m2": 3.7, "asymmetry": 0.17, "isotope": "2H", "quadrupole_coupling_size_MHz": 0.255, "highest_NQR_line_MHz": 0.202}, "H6": {"Vzz_1e21_V_per_m2": 2.39, "asymmetry": 0.25, "isotope": "2H", "quadrupole_coupling_size_MHz": 0.165, "highest_NQR_line_MHz": 0.134}, "H7": {"Vzz_1e21_V_per_m2": 3.0, "asymmetry": 0.1, "isotope": "2H", "quadrupole_coupling_size_MHz": 0.207, "highest_NQR_line_MHz": 0.16}, "H8": {"Vzz_1e21_V_per_m2": 2.49, "asymmetry": 0.21, "isotope": "2H", "quadrupole_coupling_size_MHz": 0.172, "highest_NQR_line_MHz": 0.138}, "H9": {"Vzz_1e21_V_per_m2": 3.14, "asymmetry": 0.18, "isotope": "2H", "quadrupole_coupling_size_MHz": 0.217, "highest_NQR_line_MHz": 0.173}, "H10": {"Vzz_1e21_V_per_m2": 2.57, "asymmetry": 0.09, "isotope": "2H", "quadrupole_coupling_size_MHz": 0.178, "highest_NQR_line_MHz": 0.137}, "H11": {"Vzz_1e21_V_per_m2": 2.95, "asymmetry": 0.2, "isotope": "2H", "quadrupole_coupling_size_MHz": 0.204, "highest_NQR_line_MHz": 0.163}, "H12": {"Vzz_1e21_V_per_m2": 3.5, "asymmetry": 0.11, "isotope": "2H", "quadrupole_coupling_size_MHz": 0.242, "highest_NQR_line_MHz": 0.188}, "O1": {"Vzz_1e21_V_per_m2": -12.4, "asymmetry": 0.89, "isotope": "17O", "quadrupole_coupling_size_MHz": 7.65, "highest_NQR_line_MHz": 2.06}, "O2": {"Vzz_1e21_V_per_m2": 12.4, "asymmetry": 1.0, "isotope": "17O", "quadrupole_coupling_size_MHz": 7.68, "highest_NQR_line_MHz": 2.03}, "O3": {"Vzz_1e21_V_per_m2": -11.9, "asymmetry": 0.92, "isotope": "17O", "quadrupole_coupling_size_MHz": 7.37, "highest_NQR_line_MHz": 1.97}, "N1": {"Vzz_1e21_V_per_m2": -7.26, "asymmetry": 0.43, "Vzz_axis": "at 89° to the line to its nearest atom, an H", "isotope": "14N", "quadrupole_coupling_size_MHz": 3.59, "highest_NQR_line_MHz": 3.07}, "N2": {"Vzz_1e21_V_per_m2": 5.93, "asymmetry": 0.74, "Vzz_axis": "at 31° to its shortest bond (to C)", "isotope": "14N", "quadrupole_coupling_size_MHz": 2.93, "highest_NQR_line_MHz": 2.74}, "N3": {"Vzz_1e21_V_per_m2": -8.14, "asymmetry": 0.21, "Vzz_axis": "at 78° to the line to its nearest atom, an H", "isotope": "14N", "quadrupole_coupling_size_MHz": 4.02, "highest_NQR_line_MHz": 3.23}, "N4": {"Vzz_1e21_V_per_m2": -6.14, "asymmetry": 0.46, "Vzz_axis": "at 89° to the line to its nearest atom, an H", "isotope": "14N", "quadrupole_coupling_size_MHz": 3.03, "highest_NQR_line_MHz": 2.63}, "N5": {"Vzz_1e21_V_per_m2": -6.09, "asymmetry": 0.89, "Vzz_axis": "at 61° to its shortest bond (to C)", "isotope": "14N", "quadrupole_coupling_size_MHz": 3.01, "highest_NQR_line_MHz": 2.93}, "N6": {"Vzz_1e21_V_per_m2": -5.56, "asymmetry": 0.58, "Vzz_axis": "at 89° to the line to its nearest atom, an H", "isotope": "14N", "quadrupole_coupling_size_MHz": 2.75, "highest_NQR_line_MHz": 2.46}, "N7": {"Vzz_1e21_V_per_m2": -6.15, "asymmetry": 0.44, "Vzz_axis": "at 88° to the line to its nearest atom, an H", "isotope": "14N", "quadrupole_coupling_size_MHz": 3.04, "highest_NQR_line_MHz": 2.62}, "F": {"Vzz_1e21_V_per_m2": 28.5, "asymmetry": 0.07}}}, "ground_state": {"method": "r²SCAN+rVV10", "program": "dft", "energy_above_hull_meV_per_atom": 121, "magnetic_order": "none"}, "notes_on_the_results": {"notes": ["By Löwdin's projections, N1's p orbital along the axis of Vzz holds 1.66 electrons, and the two across it 1.29 each on average; N3's p orbital along the axis of Vzz holds 1.69 electrons, and the two across it 1.27 each on average; N7's p orbital along the axis of Vzz holds 1.62 electrons, and the two across it 1.30 each on average. These counts move charge from anions to cations, so they compare only between sites with like neighbours, and to about 0.03 electron. In our tests such counts followed large changes of a gradient, but not always those of about 10%.", "Where the asymmetry is near 1, Vzz's sign and axis say little.", "The remaining notes are on the crystal's structure and ground state.", "Its volume ends 7% smaller than in the measured structure from which it began. The calculation leaves out thermal and zero-point expansion."]}, "run_times": {"this_property": ["r²SCAN+rVV10 single point with electric field gradients (62 atoms, 80 k-points): 28 s on 16 vCPUs (AMD EPYC).", "r²SCAN+rVV10 single point (62 atoms, 80 k-points): 39 s on 16 vCPUs (AMD EPYC).", "Together these used 18 vCPU-minutes."]}}